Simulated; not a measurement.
{"formula": "Zn3InGaO6", "space_group": "R3m", "property": "elastic stiffness", "method": {"name": "r²SCAN, from the stresses under strains of about 1% with the atoms relaxed, at 0 K", "program": "dft", "known_error": "In our tests of r²SCAN on semiconductors and insulators without moments, the bulk modulus was typically 6% from the measured one (167 crystals), and the shear modulus 4%, mostly too high (57)."}, "notes": ["The constants are the independent ones, in Voigt's notation, with x along a and y in the plane of a and b.", "The first three moduli are a polycrystal's, as Hill's means of Reuss's and Voigt's bounds, and they give the sound speeds and the Debye temperature. The hydrostatic bulk modulus is a single crystal's, in the limit of zero pressure. The minimum conductivity is Cahill's estimate of what vibrations alone would carry in the same solid fully disordered, at high temperature, and isn't the crystal's.", "An elastically stable crystal can still have unstable vibrations.", "The remaining notes are on the crystal's structure and ground state.", "The gap of an oxide of Zn, Cd, In or tetravalent Sn in r²SCAN is often half the real one."], "structure": {"cell": {"a": 3.288, "c": 41.393}, "sites": [["Zn", "3a", 0, 0, 0], ["Zn", "3a", 0, 0, 0.1243], ["Zn", "3a", 0, 0, 0.5197], ["In", "3a", 0, 0, 0.2599], ["Ga", "3a", 0, 0, 0.3955], ["O", "3a", 0, 0, 0.0624], ["O", "3a", 0, 0, 0.1719], ["O", "3a", 0, 0, 0.3481], ["O", "3a", 0, 0, 0.4431], ["O", "3a", 0, 0, 0.5671], ["O", "3a", 0, 0, 0.9528]], "relaxed_in": "r²SCAN", "starting_structure": "a calculated one from the Materials Project"}, "values": {"bulk_modulus_GPa": 167, "shear_modulus_GPa": 54.4, "young_modulus_GPa": 147, "poisson_ratio": 0.35, "elastically_stable": true, "elastic_constants_GPa": {"C11": 244, "C12": 140, "C13": 118, "C33": 265, "C44": 49.4, "C14": -4.8}, "density_g_per_cm3": 6.13, "hydrostatic_bulk_modulus_GPa": 167, "bulk_modulus_bounds_GPa": [167, 167], "shear_modulus_bounds_GPa": [53.6, 55.2], "universal_anisotropy_index": 0.15, "bulk_over_shear_modulus": 3.08, "young_moduli_along_x_y_z_GPa": [150, 150, 192], "linear_compressibilities_along_x_y_z_per_TPa": [1.99, 1.99, 2.0], "longitudinal_sound_speed_km_per_s": 6.26, "transverse_sound_speed_km_per_s": 2.98, "mean_sound_speed_km_per_s": 3.35, "debye_temperature_K": 439, "minimum_lattice_thermal_conductivity_W_per_m_K": 1.3}, "ground_state": {"method": "r²SCAN", "program": "dft", "energy_above_hull_meV_per_atom": 14, "magnetic_order": "none"}, "run_times": {"this_property": ["r²SCAN relaxation in a fixed cell for the elastic constants, 5 runs (11 atoms, 169 k-points): from 10 s (1 step) to 85 s (5 steps) on 4 vCPUs, summing to 3.8 min."]}}